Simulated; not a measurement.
{"formula": "LaAcTh2Sb4", "space_group": "P2/m", "property": "relaxed structure and formation energy", "method": {"name": "r²SCAN+rVV10", "program": "our DFT code", "known_error": "On compounds with a large volume per atom in our tests, it missed measured formation enthalpies by 0.06 eV per atom and volumes by 1.7% on average."}, "notes": ["A learned potential took the relaxation's first steps, and DFT finished it. No distortion of lower symmetry was looked for, except any that an order of spins or orbitals brings, so the crystal may be unstable against one.", "The values with spin–orbit coupling rest on a further run, with no atom moved. All the others leave it out. In our tests on ThN and ThTe, the coupling raised the formation energy by 0.01 eV per atom in our DFT code, but by 0.06 and 0.03 in VASP.", "The hull is built from a list of measured and predicted phases of these elements, in the same method. Most of those were relaxed by a learned potential and then loosely by DFT, which in a few left the potential's cell as it was.", "In our tests the cohesive energies of Th to Cm missed by up to 1 eV per atom.", "The states at the Fermi level are averaged over about 0.1 eV.", "A label such as Th1 counts that element's sites, in the structure's order.", "The formation energy is relative to double hcp La, fcc Ac, fcc Th and rhombohedral Sb.", "Our list of phases has no other structure of this formula, so none was compared."], "values": {"formation_energy_eV_per_atom": -1.306, "energy_above_hull_meV_per_atom": 3, "cohesive_energy_eV_per_atom": 5.3, "band_gap_eV": 0.0, "states_at_fermi_level_per_eV_per_atom": 0.47, "unenhanced_sommerfeld_coefficient_mJ_per_K2_per_mol_of_atoms": 1.1, "density_g_per_cm3": 8.0, "volume_Å3_per_atom": 34.19, "magnetic_order": "none", "formation_energy_with_spin_orbit_eV_per_atom": -1.31, "band_gap_with_spin_orbit_eV": 0.0, "states_at_fermi_level_with_spin_orbit_per_eV_per_atom": 0.47, "dimensions_of_bonding": 3, "is_polar": false, "nearest_neighbours_Å": {"Th–Sb": 3.17, "La–Sb": 3.28, "Ac–Sb": 3.32}, "neighbours": {"La": "6 Sb at 3.28 Å [octahedron]", "Ac": "6 Sb at 3.32 Å [octahedron]", "Th1": "6 Sb (4 at 3.17 and 2 at 3.18 Å) [octahedron]", "Th2": "6 Sb at 3.21 Å [octahedron]", "Sb1": "3 Th (2 at 3.17 and 1 at 3.21 Å), 1 La at 3.28 Å and 2 Ac at 3.32 Å", "Sb2": "3 Th (1 at 3.18 and 2 at 3.21 Å), 2 La at 3.28 Å and 1 Ac at 3.32 Å"}, "lowest_mixture_of_other_formulas": [{"formula": "LaThSb2", "space_group": "R-3m", "share_of_atoms": 0.5, "formation_energy_eV_per_atom": -1.326, "structure_is_from": "Alexandria"}, {"formula": "AcSb", "space_group": "Fm-3m", "share_of_atoms": 0.25, "formation_energy_eV_per_atom": -1.499, "structure_is_by_analogy": true}, {"formula": "ThSb", "space_group": "Fm-3m", "share_of_atoms": 0.25, "formation_energy_eV_per_atom": -1.085, "structure_is_from": "the Materials Project"}], "energy_above_that_mixture_meV_per_atom": 3}, "structure": {"cell": {"a": 7.933, "b": 4.58, "c": 7.978, "beta": 109.36}, "sites": [["La", "1a", 0, 0, 0], ["Ac", "1e", 0.5, 0.5, 0], ["Th", "1f", 0, 0.5, 0.5], ["Th", "1g", 0.5, 0, 0.5], ["Sb", "2m", 0.2416, 0, 0.7364], ["Sb", "2n", 0.2498, 0.5, 0.2605]], "relaxed_in": "r²SCAN+rVV10", "before_relaxation": {"source": "a calculated one from the Alexandria database", "space_group": "P2/m", "cell": {"a": 7.955, "b": 4.596, "c": 8.004, "beta": 109.42}, "sites": [["La", "1a", 0, 0, 0], ["Ac", "1e", 0.5, 0.5, 0], ["Th", "1f", 0, 0.5, 0.5], ["Th", "1g", 0.5, 0, 0.5], ["Sb", "2m", 0.2415, 0, 0.7364], ["Sb", "2n", 0.2495, 0.5, 0.2604]]}}, "notes_on_the_results": {"notes": ["Actinium and thorium have no stable isotopes, so this crystal is radioactive.", "No lower state came from starting with parallel or opposed spins."]}, "run_times": {"relaxation_and_ground_state": ["The learned potential PET-MAD, first guess at the structure, which DFT may not use (8 atoms): 11 s on 4 vCPUs (Intel Xeon).", "Our DFT code, r²SCAN+rVV10 single point, 5 runs (8 atoms): from 21 s (128 k-points, light settings) to 65 s (32 k-points, spin-polarised) on 4 vCPUs (Intel Xeon), summing to 3.7 min.", "Our DFT code, r²SCAN+rVV10 single point, 9 runs: from 37 s (8 atoms, 120 k-points, spin-polarised, light settings) to 2.4 min (16 atoms, 64 k-points, spin-polarised, light settings) on 16 vCPUs (Intel Xeon), summing to 12 min.", "Our DFT code, r²SCAN+rVV10 relaxation (8 atoms, 128 k-points, 4 steps): 51 s on 16 vCPUs (Intel Xeon).", "Our DFT code, r²SCAN+rVV10 single point with band energies (8 atoms, 168 k-points, bands at 236 k-points): 51 s on 16 vCPUs (Intel Xeon).", "Our DFT code, r²SCAN+rVV10 single point with density of states (8 atoms, 80 k-points, 640-point k-mesh for the density of states): 23 s on 16 vCPUs (Intel Xeon).", "Our DFT code, r²SCAN+rVV10+SOC single point with density of states (8 atoms, 80 k-points, 640-point k-mesh for the density of states): 4.6 min on 16 vCPUs (Intel Xeon).", "Together these used 5.2 vCPU-hours."]}}